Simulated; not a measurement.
{"formula": "Ba4Pt3Ag", "space_group": "Pmm2", "property": "orbital make-up of the electronic states", "method": {"name": "r²SCAN, with Löwdin's projections of the states", "program": "our DFT code", "known_error": "In our tests on 61 crystals, our DFT code and VASP agreed within 0.05 eV on a centre and 1 point on a share nine times in ten, but another choice of orbitals often changes a share by 10 to 60% of itself, and typically moves a centre by 0.1 eV, or by 0.3 for an early metal's d and 0.7 for a metal's p."}, "notes": ["Our DFT code projects the states on free atoms' orbitals, made orthogonal by Löwdin's method, and our own script averages over energy, so counts and shares are approximate.", "A shell's centre is the mean energy of the middle 80% of its filled states, over all its element's atoms, and its marks are the means around their 10% and 90% points. Its count includes its share of the bonds, so a formally empty shell has one too.", "Energies are from the Fermi level, and states are counted down to −12 eV, or −17 for Ba 5p. A shell may have gaps between its marks, so its centre is a mean and needn't be a level. Weight in a distant band can pull a mark far out, and the centre too.", "Densities of states are of both spins, and are converged to about 5%, except beside narrow peaks and in dips. Those at the Fermi level are averaged over about 0.1 eV, so beside a steep edge they take in its tail.", "The rest of the states lies in shells that aren't named, such as most elements' outer s, or in no orbital, as between the atoms. Most metals' empty p shells aren't projected on, so their neighbours' counts and shares take in part of that weight.", "The empty d shell of Ba is projected on for the shares, and not for the counts.", "The d shell of Ba is wide enough to take in part of the neighbours' states, so its weight at the Fermi level can be too high.", "These states are calculated without spin–orbit coupling, which would split Ba 5p and Pt 5d."], "values": {"filled_shells": {"Ba 5p": {"electrons_per_atom": 6.0, "centre_eV": -13.94, "lower_mark_eV": -14.3, "upper_mark_eV": -13.6}, "Pt 5d": {"electrons_per_atom": 9.5, "centre_eV": -2.56, "lower_mark_eV": -3.4, "upper_mark_eV": -1.7}, "Ag 4d": {"electrons_per_atom": 9.9, "centre_eV": -5.23, "lower_mark_eV": -5.5, "upper_mark_eV": -4.7}}, "states_at_the_fermi_level_per_eV_per_atom": 0.31, "mean_states_per_eV_per_atom_in_ranges_from_the_fermi_level": {"−1.5 to 0 eV": 0.39, "−0.3 to 0 eV": 0.24, "0 to 0.3 eV": 0.51, "0 to 1.5 eV": 0.75}, "shares_at_the_fermi_level_percent": {"Ba 5d": 55, "Pt 5d": 8, "Ag 4d": 1, "the rest": 37}, "states_at_the_fermi_level_per_eV_per_atom_of_its_element": {"Ba 5d": 0.34, "Pt 5d": 0.063, "Ag 4d": 0.015}}, "structure": {"cell": {"a": 4.401, "b": 4.77, "c": 11.787}, "sites": [["Ba", "1a", 0, 0, 0], ["Ba", "1b", 0, 0.5, 0.2918], ["Ba", "1c", 0.5, 0, 0.5064], ["Ba", "1d", 0.5, 0.5, 0.766], ["Pt", "1a", 0, 0, 0.7205], ["Pt", "1b", 0, 0.5, 0.5619], ["Pt", "1c", 0.5, 0, 0.2126], ["Ag", "1d", 0.5, 0.5, 0.0785]], "relaxed_in": "r²SCAN", "starting_structure": "a calculated one from the Alexandria database"}, "ground_state": {"method": "r²SCAN", "program": "our DFT code", "energy_above_hull_meV_per_atom": 31, "magnetic_order": "none"}, "notes_on_the_results": {"notes": ["Within 1.5 eV of the Fermi level the density of states, per eV and atom and averaged over about 0.1 eV, is highest (1.30) at the lower end of that range. Within 1.5 eV of the Fermi level it is lowest (0.039) at −0.75 eV."]}, "run_times": {"this_property": ["Our DFT code, r²SCAN single point with density of states, 2 runs (8 atoms, 192 k-points, 1,260-point k-mesh for the density of states): 72 to 78 s each on 16 vCPUs (AMD EPYC).", "Of these, the runs added for the analysis of the shells (methods run: r²SCAN) used 19 vCPU-minutes.", "Of these, the runs added for the analysis of the Fermi level (methods run: r²SCAN) used 21 vCPU-minutes.", "A calculation may also rest on runs that weren't added for it."]}}